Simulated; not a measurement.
{"formula": "ScHf3N4", "space_group": "Pm-3m", "property": "plasma frequency and Fermi velocity", "method": {"name": "r²SCAN", "program": "The DFT code and BoltzTraP2 26.3.1", "known_error": "In our tests on 28 metals, its plasma frequencies missed the measured ones by 13% in the median and were mostly too high, most of all in the magnets Fe and FeSn, at 1.7 and 2.6 times the measured."}, "notes": ["BoltzTraP2 interpolated the bands from 110 irreducible k-points. The sums over the Fermi surface are at 300 K, without spin–orbit coupling. The plasma frequency is Drude's, unscreened. All electrons are taken to have one mean free path λ, which isn't calculated. Correlations that make electrons heavier are left out."], "values": {"plasma_frequency_eV": 8.02, "rms_fermi_velocity_1e5_m_per_s": 10.7, "resistivity_times_mean_free_path_1e-16_ohm_m2": 8.31}, "structure": {"cell": {"a": 4.513}, "sites": [["Sc", "1a", 0, 0, 0], ["Hf", "3c", 0, 0.5, 0.5], ["N", "1b", 0.5, 0.5, 0.5], ["N", "3d", 0.5, 0, 0]], "relaxed_in": "r²SCAN", "starting_structure": "a calculated one from the Alexandria database"}, "ground_state": {"method": "r²SCAN", "program": "dft", "energy_above_hull_meV_per_atom": 7, "magnetic_order": "none"}, "run_times": {"this_property": ["r²SCAN single point with band energies, 2 runs (8 atoms, 500 k-points): 5 s (bands at 44 k-points) and 17 s (bands at 110 k-points) on 4 vCPUs.", "r²SCAN single point with band energies (8 atoms, 500 k-points, bands at 320 k-points): 8 s on 16 vCPUs (AMD EPYC).", "BoltzTraP2, band interpolation and Boltzmann transport, 2 runs (8 atoms, 6 bands): 10 s (110 irreducible k-points) and 12 s (44 irreducible k-points) on 4 vCPUs (Intel Xeon).", "Together these used 5.1 vCPU-minutes."]}}